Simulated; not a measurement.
{"formula": "KNbO3", "space_group": "Pm-3m", "property": "Bader charges", "method": {"name": "r²SCAN, with Bader's analysis of the density", "program": "our DFT code", "known_error": "In our tests on over 100 crystals, our DFT code's and VASP's mean charges of an element differed by 0.01 e in the median, and by about 0.3 e at most, in perchlorates, where our DFT code's match a calculation with all the electrons."}, "notes": ["A Bader charge is not an oxidation state: in a salt it's usually smaller, and in an alloy it also counts how the atoms share the space.", "Our own script averages the atoms' charges, and gives any maximum of the density on a bond between two like atoms of a non-metal or metalloid to those atoms.", "The remaining notes are on the crystal's structure and ground state.", "A measured crystal that otherwise matches it is reported with a distortion to a lower symmetry, which the calculated one lacks.", "The gap in r²SCAN is typically 20 to 30% too narrow, by our tests."], "values": {"mean_charges_e": {"K": 0.84, "Nb": 2.89, "O": -1.24}, "mean_basin_volumes_Å3": {"K": 15.6, "Nb": 8.9, "O": 13.1}}, "structure": {"cell": {"a": 3.996}, "sites": [["K", "1a", 0, 0, 0], ["Nb", "1b", 0.5, 0.5, 0.5], ["O", "3c", 0, 0.5, 0.5]], "relaxed_in": "r²SCAN", "starting_structure": "a calculated one from the Materials Project"}, "ground_state": {"method": "r²SCAN", "program": "our DFT code", "energy_above_hull_meV_per_atom": 9, "magnetic_order": "none"}, "notes_on_the_results": {"notes": ["The remaining notes are on the crystal's structure and ground state.", "The crystal lies 9 meV per atom above another structure of this formula, a measured one (COD 2310011) in space group Amm2."]}, "run_times": {"this_property": ["Our DFT code, r²SCAN single point with Bader charges (5 atoms, 686 k-points): 4 s on 4 vCPUs (AMD EPYC)."]}}